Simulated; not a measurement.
{"formula": "CuZn13", "space_group": "C2/m", "property": "electric field gradients and quadrupole couplings", "method": {"name": "r²SCAN", "program": "dft", "known_error": "In our tests on 74 crystals, 83 quadrupole couplings of various elements lay typically 10% from the measured ones, and within 25% four times in five, though small ones can be far off."}, "notes": ["The gradients are for atoms at rest. Vzz is the tensor's principal value of largest size. A coupling is the size of eQVzz/h, for the isotope's tabulated quadrupole moment Q (Stone, IAEA, INDC(NDS)-0833, 2021). A site's number counts its element's sites in the structure's order."], "caution": "Some of these results are doubtful; see the notes after them.", "structure": {"cell": {"a": 10.724, "b": 7.372, "c": 5.111, "beta": 102.13}, "sites": [["Cu", "2a", 0, 0, 0], ["Zn", "2c", 0, 0, 0.5], ["Zn", "4i", 0.2193, 0, 0.8553], ["Zn", "4i", 0.3912, 0, 0.5783], ["Zn", "8j", 0.0849, 0.3076, 0.8302], ["Zn", "8j", 0.1758, 0.1784, 0.3079]], "relaxed_in": "r²SCAN", "starting_structure": "a calculated one, made by putting other elements into a structure from the Materials Project or the Crystallography Open Database and relaxing it with the learned potential PET-OMat"}, "values": {"sites": {"Cu": {"Vzz_1e21_V_per_m2": -0.75, "asymmetry": 0.24, "Vzz_axis": "at 35° to its shortest bond (to Zn)", "isotope": "63Cu", "quadrupole_coupling_size_MHz": 3.99, "highest_NQR_line_MHz": 2.01}, "Zn1": {"Vzz_1e21_V_per_m2": 4.85, "asymmetry": 0.46, "isotope": "67Zn", "quadrupole_coupling_size_MHz": 14.3, "highest_NQR_line_MHz": 4.13}, "Zn2": {"Vzz_1e21_V_per_m2": -3.04, "asymmetry": 0.3, "isotope": "67Zn", "quadrupole_coupling_size_MHz": 8.97, "highest_NQR_line_MHz": 2.64}, "Zn3": {"Vzz_1e21_V_per_m2": 1.95, "asymmetry": 0.06, "isotope": "67Zn", "quadrupole_coupling_size_MHz": 5.74, "highest_NQR_line_MHz": 1.72}, "Zn4": {"Vzz_1e21_V_per_m2": -2.89, "asymmetry": 0.62, "isotope": "67Zn", "quadrupole_coupling_size_MHz": 8.51, "highest_NQR_line_MHz": 2.4}, "Zn5": {"Vzz_1e21_V_per_m2": -2.96, "asymmetry": 0.65, "isotope": "67Zn", "quadrupole_coupling_size_MHz": 8.74, "highest_NQR_line_MHz": 2.45}}}, "ground_state": {"method": "r²SCAN", "program": "dft", "energy_above_hull_meV_per_atom": 28, "magnetic_order": "none"}, "notes_on_the_results": {"notes": ["At Cu, a coarser mesh of k-points changes the gradient by 10%.", "By Löwdin's projections, Cu's d orbitals hold 9.80 electrons, and dxy + dx²−y² − (dxz + dyz)/2 − dz² is +0.01, with z along the axis of Vzz. These counts move charge from anions to cations, so they compare only between sites with like neighbours, and to about 0.03 electron. A positive imbalance makes Vzz more positive, but uneven p orbitals, which aren't counted, often outweigh it.", "At Zn1, Zn2, Zn3, Zn4 and Zn5, a coarser mesh of k-points may change the gradient by up to a quarter, or by 0.04 × 10²¹ V/m² where it is small."]}, "run_times": {"this_property": ["r²SCAN single point with electric field gradients, 2 runs (14 atoms): 22 s (480 k-points) and 39 s (1,000 k-points) on 16 vCPUs (AMD EPYC).", "r²SCAN single point (14 atoms, 480 k-points): 33 s on 16 vCPUs (AMD EPYC).", "Together these used 25 vCPU-minutes."]}}